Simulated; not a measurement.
{"formula": "RbLiPdF6", "space_group": "P312", "property": "band gap", "method": {"name": "HSE06, without phonons or spin–orbit coupling, but for the values that name the coupling", "program": "dft", "known_error": "We have no test on such crystals, and in our tests on nine compounds of Pd, Pt or Ir without moments, none an oxide, fluoride or chloride, HSE06 missed the measured gap by 0.3 eV on average, either way."}, "notes": ["If this gap lies between the filled and the empty d levels of Pd, excitations within that shell can absorb light far below it.", "HSE06's band edges were sought on its k-mesh, at points where the ground state's bands lie at or near their edges, and where its own levels pointed to a narrower gap. So a place that symmetry doesn't fix is usually taken from those bands, and is only rough.", "Coordinates of k are in the reciprocal axes of the conventional cell."], "values": {"band_gap_eV": 4.61, "gap_type": "indirect", "valence_top_at": "M", "conduction_bottom_at": "near k = (0.66, −0.33, 0.06)", "least_direct_gap_eV": 4.64, "least_direct_gap_at": "near k = (0.56, −0.28, 0.13)", "band_gap_with_spin_orbit_eV": 4.55}, "structure": {"cell": {"a": 5.202, "c": 6.21}, "sites": [["Rb", "1a", 0, 0, 0], ["Li", "1d", "1/3", "2/3", 0.5], ["Pd", "1f", "2/3", "1/3", 0.5], ["F", "6l", 0.3729, 0.0182, 0.6737]], "relaxed_in": "r²SCAN", "starting_structure": "a calculated one from the Alexandria database"}, "ground_state": {"method": "r²SCAN", "program": "dft", "energy_above_hull_meV_per_atom": 23, "band_gap_eV": 2.81, "magnetic_order": "none"}, "notes_on_the_results": {"notes": ["The gap with spin–orbit coupling is HSE06's, less the 0.06 eV that the coupling takes from the gap in r²SCAN on this structure."]}, "run_times": {"this_property": ["HSE06 single point with band energies (9 atoms, 81 k-points, bands at 5 k-points): 19 s on 16 vCPUs (Intel Xeon).", "r²SCAN+SOC single point with band energies (9 atoms, 81 k-points, with a search for the band edges over many further k-points): 8 s on 16 vCPUs (AMD EPYC).", "Together these used 7.2 vCPU-minutes.", "Of these, the runs added for a study of the band edges with spin–orbit coupling (methods run: r²SCAN+SOC) used 2.1 vCPU-minutes.", "A calculation may also rest on runs that weren't added for it."]}}